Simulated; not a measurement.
{"formula": "MnTaTe2", "space_group": "Cmce", "property": "band gap", "method": {"name": "HSE06, without phonons or spin–orbit coupling", "program": "dft", "known_error": "In our tests HSE06 left no gap in two magnets that are measured to have one of about 1 eV or more."}, "notes": ["The calculation keeps the crystal's symmetry, so it could miss a gap that needs orbitals or charges to order, or atoms to pair.", "Spin–orbit coupling, which is left out, can open a gap in a partly filled 4d or 5d shell.", "The remaining notes are on the crystal's structure and ground state.", "r²SCAN+rVV10 can give a metal moments that are too large, or that the real one lacks, and can choose the wrong order."], "caution": "The crystal's structure or ground state is in some doubt; see the notes after the results.", "values": {"band_gap_eV": 0.0}, "structure": {"cell": {"a": 8.261, "b": 14.883, "c": 6.285}, "sites": [["Mn", "8f", 0, 0.0665, 0.1503], ["Ta", "8d", 0.2777, 0, 0], ["Te", "8e", 0.25, 0.1638, 0.25], ["Te", "8f", 0, 0.1073, 0.7347]], "relaxed_in": "r²SCAN+rVV10", "starting_structure": "a calculated one from the Alexandria database"}, "ground_state": {"method": "r²SCAN+rVV10", "program": "dft", "energy_above_hull_meV_per_atom": 145, "band_gap_eV": 0.0, "band_gap_with_spin_orbit_eV": 0.0, "magnetic_order": "antiferromagnetic", "kind_of_order_is_decided_in_this_method": false}, "notes_on_the_results": {"notes": ["The remaining notes are on the crystal's structure and ground state.", "The crystal's relaxation began in space group P2_1/c with 16 atoms in the primitive cell, and ended within 0.03 Å of the higher symmetry of space group Cmce.", "The magnetic order is undecided, since the lowest states are too close to rank with confidence."]}, "run_times": {"this_property": ["HSE06 single point with band energies, 2 runs (32 atoms, 8 k-points, bands at 11 k-points, spin-polarised): 3.2 to 4.3 min each on 32 vCPUs (Intel Xeon).", "PBEsol+U single point, 6 runs (32 atoms, 4 k-points, spin-polarised): 15 to 58 s each on 4 vCPUs, summing to 3.2 min.", "PBEsol+U search for the lowest filling of the orbitals (32 atoms, 4 k-points, spin-polarised, light settings): 82 s on 16 vCPUs (AMD EPYC).", "Together these used 4.6 vCPU-hours."]}}